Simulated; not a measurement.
{"formula": "LaNiAuGe2", "space_group": "P4/nmm", "property": "optical response and colour of a metal", "method": {"name": "r²SCAN", "program": "dft", "known_error": "In our tests on 21 metals, its reflectance near 633 nm missed the measured one by 4 percentage points in the median, but by 19 to 28 in copper, TiN and AuAl₂, and in an earlier test by 38 in VN."}, "notes": ["The spectrum is that of independent particles, without local fields or spin–orbit coupling. The free electrons' damping isn't calculated, but taken as 0.1 eV. The transitions between bands are smeared by 0.1 eV, and their lifetimes, which would smooth peaks and dips, are left out.", "A reflectance is a flat surface's at normal incidence, and the colour is that of its mirror reflection in daylight. They and ε are means over polarisations. The film is free-standing and has that mean ε, and the sunlight is AM1.5G. The sphere is far smaller than the wavelength, and a value for a range is a mean over photon energy.", "r²SCAN puts the filled d bands of Au too high, so any transitions from them begin too low, in a true metal by some tenths of an eV. r²SCAN misplaces the f levels of La, so the transitions from or to them are unreliable.", "The lowest plasmon is taken as the first energy at which ε₁ rises through zero with an ε₂ under 2, or under 5 if that zero is sharp. The strongest peak of energy loss can lie far higher. Over 8 eV ε₁ often grazes zero, so the plasmon can be many eV wide, and another zero could have counted. Its energy hasn't been tested against measurement."], "values": {"unscreened_plasma_energy_of_free_electrons_eV": 4.73, "least_unscreened_plasma_energy_over_polarisations_eV": 3.6, "polarisation_of_plasmon_and_onset": "across c", "lowest_plasmon_eV": 14.54, "interband_onset_eV": null, "reflectance_percent": {"450 nm": 45, "550 nm": 49, "633 nm": 48, "650 nm": 49}, "permittivity_at_633_nm": {"ε1": 1.3, "ε2": 15}, "interband_ε2": {"0.5 eV": 40, "0.75 eV": 27, "1 eV": 24, "1.25 eV": 21, "1.5 eV": 18, "2 eV": 15, "3 eV": 11, "5 eV": 8.5}, "colour_CIELAB": {"L*": 75, "a*": -3, "b*": 3, "C*": 5}, "sunlight_absorbed_by_an_opaque_piece_percent": 45, "daylight_through_a_10_nm_film_percent": 28, "width_of_hyperbolic_range_eV": 0.0, "absorption_of_a_small_sphere_in_water_um2_per_um3": {"400 to 700 nm": 17, "700 to 1350 nm": 7.1}, "mean_interband_ε2_from_800_to_2500_nm": 25}, "structure": {"origin_choice": 2, "cell": {"a": 4.325, "c": 10.013}, "sites": [["La", "2c", 0.25, 0.25, 0.2617], ["Ni", "2c", 0.25, 0.25, 0.6087], ["Au", "2a", 0.75, 0.25, 0], ["Ge", "2b", 0.75, 0.25, 0.5], ["Ge", "2c", 0.25, 0.25, 0.8432]], "relaxed_in": "r²SCAN", "starting_structure": "a guess, made by putting other elements into another crystal's structure, and relaxing or resizing it with learned potentials"}, "ground_state": {"method": "r²SCAN", "program": "dft", "energy_above_hull_meV_per_atom": 0, "magnetic_order": "none"}, "notes_on_the_results": {"notes": ["The free electrons' plasma energy is 4.73 eV (5.2 across c and 3.6 along c). The plasmon is given for light polarised across c, where the crystal conducts best. That polarisation's ε₁ first rises through zero at 1.36 eV, but with an ε₂ of 16 that is too damped to count as a plasmon. The lowest zero that is sharp, or has little loss, is the plasmon at 14.54 eV.", "For light polarised across c, the ε₂ of the transitions between bands is already over 1 at 0.3 eV, the lowest energy that is looked at, so no onset is given. A clear window, in which it stays under 1 just above the plasmon, is looked for only where the plasmon lies under 5 eV.", "At 633 nm, by axis, ε is 2.1 + 17i across c and −0.21 + 12i along c. Depending on the polarisation, it reflects 49% across c and 46% along c, a contrast of 2 points by the unrounded values.", "The absorption of a small sphere of it in water has no strong, clear peak between 0.5 and 5 eV, but rises to 58 μm² per μm³ by 5 eV. The sphere's plasmon needs ε₁ near −3.5 and a small ε₂.", "From 4.97 eV to 6.31 eV, ε₁ is negative for one polarisation and positive for another, and that is the widest of several such stretches. But to count as hyperbolic it has to be larger in size than ε₂ in both, and no such range is 0.05 eV wide. Within that stretch it comes nearest at 5.88 eV, where ε is −2.1 + 6.6i across c and 1.5 + 7.9i along c."]}, "run_times": {"this_property": ["r²SCAN single point with independent-particle optics (10 atoms, 294 k-points, 147-point k-mesh for the optics, 167 bands, k·p interpolation between the k-points): 69 s on 4 vCPUs (AMD EPYC)."]}}